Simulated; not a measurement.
{"formula": "CsGaUS4", "space_group": "P2_1/m", "property": "effective masses", "method": {"name": "r²SCAN+rVV10 without spin–orbit coupling or phonons, as the bare bands' conductivity masses, averaged over each edge's carriers at 300 K", "program": "The DFT code and BoltzTraP2 26.3.1"}, "notes": ["A carrier's mass is the harmonic mean over directions.", "The distance to the next band is the least at one k-point, among the states within 0.1 eV of the edge.", "The moments are held in their order, which a real crystal may have lost at 300 K. Another order, even of nearly the same energy, can halve or double a heavy mass.", "Values are capped at 50 mₑ. A heavier mass is only rough, and the interpolation's noise can make it far too light.", "In reality an actinide's 5f bands are much changed by spin–orbit coupling and by correlation, which are left out, so the figures for any edge that is made of them are only a rough guide.", "The remaining notes are on the crystal's structure and ground state.", "A partly filled 5f shell has several states in r²SCAN, and a calculation can end in one that is up to 0.1 eV per atom above the lowest, with another gap and another ranking of the magnetic orders.", "The ground state's moments on uranium are the spins alone, without the orbital moments that spin–orbit coupling brings. The real moments on uranium, and their order, may be quite different, or they may vanish.", "r²SCAN puts the filled 5f levels of uranium too high and the empty ones too low, so the real gap may be much wider than r²SCAN's.", "With spin–orbit coupling a gap in r²SCAN+rVV10 is usually too narrow, so it needn't be nearer the real one than the gap without.", "r²SCAN+rVV10 can choose the wrong magnetic order, or give one to a crystal that really has none."], "caution": "Some of these results are doubtful; see the notes after them.", "values": {"electron_mass_mₑ": 5.4, "electron_masses_by_direction_mₑ": {"along b": 2.1, "at 15° from the normal to the bc plane": 15, "at 15° from c": 45}, "electron_density_of_states_mass_mₑ": 7.0, "effective_density_of_conduction_states_at_300_K_per_cm3": 4.6e+20, "distance_to_the_next_conduction_band_of_its_spin_eV": 0.0, "hole_mass_mₑ": 19, "hole_masses_by_direction_mₑ": {"along b": 7.5, "along [101]": "over 50", "at 21° from [10−1]": "over 50"}, "hole_density_of_states_mass_mₑ": 14, "effective_density_of_valence_states_at_300_K_per_cm3": 1.4e+21, "distance_to_the_next_valence_band_of_its_spin_eV": 0.0}, "structure": {"cell": {"a": 6.418, "b": 6.619, "c": 9.402, "beta": 109.61}, "sites": [["Cs", "2e", 0.2513, 0.25, 0.4453], ["Ga", "2e", 0.7188, 0.25, 0.8348], ["U", "2e", 0.2655, 0.25, 0.9491], ["S", "2e", 0.9226, 0.25, 0.6835], ["S", "2e", 0.9484, 0.25, 0.0772], ["S", "4f", 0.4784, 0.5102, 0.8055]], "relaxed_in": "r²SCAN+rVV10", "starting_structure": "a calculated one from the Alexandria database"}, "ground_state": {"method": "r²SCAN+rVV10", "program": "dft", "energy_above_hull_meV_per_atom": 41, "magnetic_order": "antiferromagnetic"}, "notes_on_the_results": {"notes": ["Spin–orbit coupling, which is left out, takes much of r²SCAN+rVV10's gap, so the real masses may be far from these, and even several times lighter.", "Holes: 7.49 mₑ along b, 58 along [101] and 190 at 21° from [10−1], with a harmonic mean of 19.2. Their density-of-states mass, with all bands and valleys, is 14.3 mₑ. At the edge's own wavevector, the next band of its spin lies 0.13 eV lower. Among the states within 0.1 eV of the edge, that vertical distance falls to zero.", "The gap of these bands, 0.83 eV, is well under HSE06's, 2.33, so their edges may be other states than the real ones, or have other shapes.", "The magnetic cell is twice as large as the crystal's primitive cell. That folds the bands, so the next band can be the same one, brought from another wavevector."], "on_the_method": {"known_error": "We have no test on magnets or on bands as narrow as its electrons' and holes', whose masses depend strongly on the functional, and whose real carriers often hop as small polarons."}}, "run_times": {"this_property": ["r²SCAN+rVV10 single point with band energies, 6 runs (28 atoms, 60 k-points, spin-polarised): from 40 s (bands at 2 k-points) to 4.9 min (bands at 320 k-points) on 16 vCPUs (Intel Xeon), summing to 17 min.", "BoltzTraP2, band interpolation and Boltzmann transport (28 atoms, 20 bands, 394 irreducible k-points): 6 s on 4 vCPUs (Intel Xeon).", "Together these used 4.7 vCPU-hours."]}}